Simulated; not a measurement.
{"formula": "NiCd", "space_group": "Fd-3m", "property": "electric field gradients and quadrupole couplings", "method": {"name": "r²SCAN", "program": "our DFT code", "known_error": "In our tests on 74 crystals, none a known magnet or with a U, 83 quadrupole couplings lay typically 10% from the measured ones, but small ones can be far off, and in four salts with nearly degenerate d orbitals Fe's Mössbauer splittings were mostly 1.6 to 3 times too large."}, "notes": ["The gradients are for atoms at rest. Vzz is the tensor's principal value of largest size. A coupling is the size of eQVzz/h, for the isotope's tabulated quadrupole moment Q (Stone, IAEA, INDC(NDS)-0833, 2021). A site's number counts its element's sites in the structure's order.", "The gradients are those of the magnetic state, whose order, uneven filling of the orbitals or slight distortion can give a site a gradient or an asymmetry that the structure's symmetry forbids. Where it makes a site's atoms differ, the largest is given. An NQR line leaves out the hyperfine field of that order, which would split it.", "The remaining notes are on the crystal's structure and ground state.", "r²SCAN can give a metal moments that are too large, or that the real one lacks, and can choose the wrong order."], "caution": "Some of these results are doubtful; see the notes after them.", "structure": {"origin_choice": 2, "cell": {"a": 11.349}, "sites": [["Ni", "16c", 0, 0, 0], ["Ni", "32e", 0.202, 0.202, 0.202], ["Cd", "48f", 0.4268, 0.125, 0.125]], "relaxed_in": "r²SCAN", "starting_structure": "a measured one from the Crystallography Open Database"}, "values": {"sites": {"Ni1": {"Vzz_1e21_V_per_m2": 0.91, "asymmetry": 0.0, "Vzz_axis": "along ⟨111⟩", "isotope": "61Ni", "quadrupole_coupling_size_MHz": 3.55, "highest_NQR_line_MHz": 1.77}, "Ni2": {"Vzz_1e21_V_per_m2": -2.14, "asymmetry": 0.0, "Vzz_axis": "along ⟨111⟩", "isotope": "61Ni", "quadrupole_coupling_size_MHz": 8.38, "highest_NQR_line_MHz": 4.19}, "Cd": {"Vzz_1e21_V_per_m2": -7.39, "asymmetry": 0.93}}}, "ground_state": {"method": "r²SCAN", "program": "our DFT code", "energy_above_hull_meV_per_atom": 15, "magnetic_order": "ferromagnetic"}, "notes_on_the_results": {"notes": ["At Ni1, a coarser mesh of k-points changes the gradient by 8%.", "By Löwdin's projections, Ni1's d orbitals hold 8.91 electrons, and dxy + dx²−y² − (dxz + dyz)/2 − dz² is +0.17, with z along the axis of Vzz; Ni2's d orbitals hold 8.97 electrons, and dxy + dx²−y² − (dxz + dyz)/2 − dz² is −0.03, with z along the axis of Vzz. These counts move charge from anions to cations, so they compare only between sites with like neighbours, and to about 0.03 electron. A positive imbalance makes Vzz more positive, but uneven p orbitals, which aren't counted, often outweigh it.", "The gradient at Ni1 and Ni2 is less sure than the known error says. In our repeats of gradients over 0.3 × 10²¹ V/m² that passed our other checks, our DFT code's and VASP's sizes differed by over a quarter at 17 of 48 sites of Ni and 12 of 44 of Ir, against 4% of all others.", "At Cd, a coarser mesh of k-points may change the gradient by up to a quarter, or by 0.04 × 10²¹ V/m² where it is small.", "Where the asymmetry is near 1, Vzz's sign and axis say little.", "The remaining notes are on the crystal's structure and ground state.", "Learned potentials relaxed some other structures of this formula and put them higher, and DFT didn't calculate them, so one may still be lower."]}, "run_times": {"this_property": ["Our DFT code, r²SCAN single point with electric field gradients, 2 runs (24 atoms, spin-polarised): 44 s (6×6×6 k-mesh) and 79 s (8×8×8 k-mesh) on 16 vCPUs (AMD EPYC).", "Our DFT code, r²SCAN single point (24 atoms, 6×6×6 k-mesh, spin-polarised): 38 s on 16 vCPUs (AMD EPYC).", "Together these used 43 vCPU-minutes."]}}